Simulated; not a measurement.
{"formula": "Ca3La2Pd4", "space_group": "P2_1/c", "property": "orbital make-up of the electronic states", "method": {"name": "r²SCAN, with Löwdin's projections of the states", "program": "our DFT code", "known_error": "In our tests on 61 crystals, our DFT code and VASP agreed within 0.05 eV on a centre and 1 point on a share nine times in ten, but another choice of orbitals often changes a share by 10 to 60% of itself, and typically moves a centre by 0.1 eV, or by 0.3 for an early metal's d and 0.7 for a metal's p."}, "notes": ["Our DFT code projects the states on free atoms' orbitals, made orthogonal by Löwdin's method, and our own script averages over energy, so counts and shares are approximate.", "A shell's centre is the mean energy of the middle 80% of its filled states, over all its element's atoms, and its marks are the means around their 10% and 90% points. Its count includes its share of the bonds, so a formally empty shell has one too.", "Energies are from the Fermi level, and states are counted down to −12 eV, or −17 for La 5d. A shell may have gaps between its marks, so its centre is a mean and needn't be a level. Weight in a distant band can pull a mark far out, and the centre too.", "Densities of states are of both spins, and are converged to about 5%, except beside narrow peaks and in dips. Those at the Fermi level are averaged over about 0.1 eV, so beside a steep edge they take in its tail.", "The rest of the states lies in shells that aren't named, such as most elements' outer s, or in no orbital, as between the atoms. Most metals' empty p shells aren't projected on, so their neighbours' counts and shares take in part of that weight.", "The empty d shell of Ca is projected on for the shares, and not for the counts.", "The d shells of Ca and La are wide enough to take in part of the neighbours' states, so their weight in the filled states and at the Fermi level can be too high.", "The f shell of La is empty in the free atom, so its count is mixed in from other states, and its weight in the filled states and at the Fermi level depends much on the projection."], "structure": {"cell": {"a": 7.942, "b": 7.912, "c": 7.603, "beta": 108.4}, "sites": [["Ca", "2a", 0, 0, 0], ["Ca", "4e", 0.2506, 0.1755, 0.7533], ["La", "4e", 0.3075, 0.6824, 0.9285], ["Pd", "4e", 0.0262, 0.6304, 0.127], ["Pd", "4e", 0.4245, 0.0257, 0.149]], "relaxed_in": "r²SCAN", "starting_structure": "a calculated one from the Alexandria database"}, "values": {"filled_shells": {"La 5d": {"electrons_per_atom": 2.2, "centre_eV": -2.09, "lower_mark_eV": -3.8, "upper_mark_eV": -0.3}, "La 4f": {"electrons_per_atom": 0.2, "centre_eV": -2.18, "lower_mark_eV": -3.6, "upper_mark_eV": -0.3}, "Pd 4d": {"electrons_per_atom": 9.5, "centre_eV": -3.17, "lower_mark_eV": -3.8, "upper_mark_eV": -2.5}}, "states_at_the_fermi_level_per_eV_per_atom": 0.44, "mean_states_per_eV_per_atom_in_ranges_from_the_fermi_level": {"−1.5 to 0 eV": 0.37, "−0.3 to 0 eV": 0.44, "0 to 0.3 eV": 0.6, "0 to 1.5 eV": 1.03}, "shares_at_the_fermi_level_percent": {"La 5d": 40, "Ca 3d": 19, "Pd 4d": 8, "La 4f": 3, "the rest": 30}, "states_at_the_fermi_level_per_eV_per_atom_of_its_element": {"Ca 3d": 0.26, "La 5d": 0.79, "La 4f": 0.065, "Pd 4d": 0.079}}, "ground_state": {"method": "r²SCAN", "program": "our DFT code", "energy_above_hull_meV_per_atom": 9, "magnetic_order": "none"}, "notes_on_the_results": {"notes": ["Within 1.5 eV of the Fermi level the density of states, per eV and atom and averaged over about 0.1 eV, is highest (1.74) at the upper end of that range. Within 1.5 eV of the Fermi level it is lowest (0.19) at −1.15 eV."]}, "run_times": {"this_property": ["Our DFT code, r²SCAN single point with density of states, 2 runs (18 atoms, 5×5×5 k-mesh, 9×9×9 k-mesh for the density of states): 1.9 min each on 16 vCPUs (AMD EPYC).", "Of these, the runs added for the analysis of the shells (methods run: r²SCAN) used 31 vCPU-minutes.", "Of these, the runs added for the analysis of the Fermi level (methods run: r²SCAN) used 31 vCPU-minutes.", "A calculation may also rest on runs that weren't added for it."]}}